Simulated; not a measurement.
{"formula": "Cd3SeS2", "space_group": "Fdd2", "property": "point defect", "of": {"defect": "S vacancy", "site": ["S", "8a", 0, 0, 0.1292]}, "method": {"name": "HSE06 supercell at one k-point, with the atoms held where r²SCAN+rVV10 left them after a search in PBEsol, and corrected for its size", "program": "VASP 6.6.1, with our DFT code for the band gap and the permittivities, and pydefect 0.10.1 for the correction", "known_error": "Seven anion vacancies' levels were 0.5 eV from measured ones on average."}, "notes": ["The remaining notes are on the crystal's structure and ground state.", "The gap in r²SCAN+rVV10 is typically 20 to 30% too narrow, by our tests."], "caution": "Some of these results are doubtful; see the notes after them.", "values": {"host_band_gap_eV": 1.89, "stable_charges": [2, 0], "further_charges_may_be_stable": true, "transition_levels": [{"charges": "+2/0", "above_valence_band_eV": 1.24, "below_conduction_band_eV": 0.65}]}, "structure": {"cell": {"a": 8.391, "b": 25.18, "c": 11.857}, "sites": [["Cd", "16b", 0.0003, 0.2462, 0], ["Cd", "16b", 0.007, 0.0815, 0.5045], ["Cd", "16b", 0.0073, 0.4174, 0.5066], ["Se", "16b", 0.0007, 0.3317, 0.1283], ["S", "8a", 0, 0, 0.1292], ["S", "8a", 0, 0, 0.6293], ["S", "16b", 0.0004, 0.1656, 0.1284]], "relaxed_in": "r²SCAN+rVV10", "starting_structure": "a calculated one from the Alexandria database"}, "ground_state": {"method": "r²SCAN+rVV10", "program": "our DFT code", "energy_above_hull_meV_per_atom": 5, "magnetic_order": "none"}, "notes_on_the_results": {"notes": ["Charges from +2 to 0 were calculated, in a supercell of 72 atoms whose images lie 11.9 Å apart. There, at one mean-value k-point, away from Γ, VASP relaxed nine defect structures with PBEsol, and then, with r²SCAN+rVV10, the best at each charge that the defect held. A relaxation stops, often at its first step in the second functional, once it is predicted to gain under 4 meV more in the first or 8 meV in the second, and that gain is counted. One that runs out of steps may have up to 50 meV left. The size correction (after Kumagai and Oba) uses a static permittivity of 9.3. Of three sites it is on the one that is lowest at a charge of +2, by 0.01 and 0.02 eV in PBEsol. Its other charges were started only there, and on another site its levels may differ.", "VASP then ran HSE06 on three of the defect's structures and on the perfect cell, with the atoms held. Those are the states that were stable in r²SCAN or might become so, and the hybrid hasn't tested any other charge. The valence-band top is the perfect cell's highest level, moved by r²SCAN's step from its k-point to the true top, and the gap of 1.9 eV is HSE06's by our DFT code.", "As the Fermi level rises through the gap, the defect's charge goes from +2 to 0. (+2/0) lies 1.24 eV above the valence-band top and 0.65 eV below the conduction-band bottom. It takes more than one electron at once (negative U), and there the charge +1 lies 0.56 eV higher. No negative state was found to be stable in the gap.", "Counting from the valence-band top, the study from r²SCAN+rVV10's energies, in the same gap, has (+2/0) at 0.98 eV.", "At a charge of +2, its 4 nearest Cd (at first 2.54 Å away) move about 0.65 Å outwards. At a charge of 0, its 4 nearest Cd (at first 2.54 Å away) move by up to 0.5 Å outwards and 0.6 Å inwards.", "No run was made at a negative charge, since the search stops where PBEsol shows no level of the defect's own for more electrons, so such a state isn't ruled out."]}, "run_times": {"this_property": ["Our DFT code, r²SCAN single point (24 atoms, 25 k-points): 76 s on 4 vCPUs (AMD EPYC).", "Our DFT code, r²SCAN single point (24 atoms, 75 k-points): 25 s on 16 vCPUs (AMD EPYC).", "Our DFT code, r²SCAN single point with band energies (24 atoms, 25 k-points, bands at 33 k-points): 31 s on 16 vCPUs (AMD EPYC).", "Our DFT code, r²SCAN single point with band energies (24 atoms, 25 k-points, bands at 4 k-points): 43 s on 4 vCPUs (AMD EPYC).", "Our DFT code, HSE06 single point (24 atoms, 32 k-points): 5.1 min on 32 vCPUs (AMD EPYC).", "Our DFT code, r²SCAN single point with band energies (24 atoms, 32 k-points, bands at 4 k-points): 32 s on 4 vCPUs (AMD EPYC).", "Our DFT code, r²SCAN DFPT Γ-point phonons, permittivity and Born charges with their ground state (24 atoms, 48 k-points, 160-point k-mesh for the density and further k-points of its own for the field's response): 8.0 min on 16 vCPUs (AMD EPYC).", "pydefect, finite-size charge corrections, 11 runs: 2 to 3 s each on 4 vCPUs (AMD EPYC), summing to 29 s.", "Its runs, timed or not, include those on the perfect crystal, and the semilocal search for the defect's structures."]}}